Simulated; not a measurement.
{"formula": "RaCuS3", "space_group": "P2_1", "property": "electric field gradients and quadrupole couplings", "method": {"name": "r²SCAN+rVV10", "program": "dft", "known_error": "In our tests on 74 crystals, 83 quadrupole couplings of various elements lay typically 10% from the measured ones, and within 25% four times in five, though small ones can be far off."}, "notes": ["The gradients are for atoms at rest. Vzz is the tensor's principal value of largest size. A coupling is the size of eQVzz/h, for the isotope's tabulated quadrupole moment Q (Stone, IAEA, INDC(NDS)-0833, 2021). A site's number counts its element's sites in the structure's order.", "We haven't compared a gradient at Ra with measurement, so the known error doesn't cover it.", "The values leave out spin–orbit coupling.", "The remaining notes are on the crystal's structure and ground state.", "Nearly all the compounds of Ra from which the hull is built are copies of like elements' compounds, so a missing competing phase is likelier than usual."], "caution": "Some of these results are doubtful; see the notes after them.", "values": {"sites": {"Ra": {"Vzz_1e21_V_per_m2": 7.82, "asymmetry": 0.25}, "Cu": {"Vzz_1e21_V_per_m2": -4.31, "asymmetry": 0.05, "Vzz_axis": "at 50° to its shortest bond (to S)", "isotope": "63Cu", "quadrupole_coupling_size_MHz": 22.9, "highest_NQR_line_MHz": 11.5}, "S1": {"Vzz_1e21_V_per_m2": 22.7, "asymmetry": 0.36, "isotope": "33S", "quadrupole_coupling_size_MHz": 38.1, "highest_NQR_line_MHz": 19.5}, "S2": {"Vzz_1e21_V_per_m2": 21.8, "asymmetry": 0.28, "isotope": "33S", "quadrupole_coupling_size_MHz": 36.5, "highest_NQR_line_MHz": 18.5}, "S3": {"Vzz_1e21_V_per_m2": 10.4, "asymmetry": 0.35, "isotope": "33S", "quadrupole_coupling_size_MHz": 17.5, "highest_NQR_line_MHz": 8.93}}}, "structure": {"cell": {"a": 4.977, "b": 6.489, "c": 7.987, "beta": 101.14}, "sites": [["Ra", "2a", 0.2468, 0, 0.2594], ["Cu", "2a", 0.4605, 0.0021, 0.8476], ["S", "2a", 0.1025, 0.8981, 0.6475], ["S", "2a", 0.2938, 0.5055, 0.3702], ["S", "2a", 0.3119, 0.2994, 0.944]], "relaxed_in": "r²SCAN+rVV10", "starting_structure": "a guess, made by putting other elements into another crystal's structure, with its cell estimated from like compounds, by learned potentials and a fit to DFT's volumes"}, "ground_state": {"method": "r²SCAN+rVV10", "program": "dft", "energy_above_hull_meV_per_atom": 77, "magnetic_order": "none"}, "notes_on_the_results": {"notes": ["Among the atoms of Cu, Vzz lies along 2 different directions.", "By Löwdin's projections, Cu's d orbitals hold 9.60 electrons, and dxy + dx²−y² − (dxz + dyz)/2 − dz² is −0.17, with z along the axis of Vzz. These counts move charge from anions to cations, so they compare only between sites with like neighbours, and to about 0.03 electron. A positive imbalance makes Vzz more positive, but uneven p orbitals, which aren't counted, often outweigh it.", "At Ra, S1, S2 and S3, a coarser mesh of k-points may change the gradient by up to a quarter, or by 0.04 × 10²¹ V/m² where it is small.", "The remaining notes are on the crystal's structure and ground state.", "Started from a learned potential's guess instead, DFT relaxes the crystal into another form, with space group P2_1 and 23.50 Å³ per atom, which is 3 meV per atom lower."]}, "run_times": {"this_property": ["r²SCAN+rVV10 single point with electric field gradients, 2 runs (10 atoms): 76 s (768 k-points) and 3.0 min (1,584 k-points) on 16 vCPUs (Intel Xeon).", "r²SCAN+rVV10 single point (10 atoms, 352 k-points): 70 s on 16 vCPUs (Intel Xeon).", "Together these used 86 vCPU-minutes."]}}